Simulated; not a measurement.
{"material": "amorphous SiO₂/largely crystalline HfO₂ with an oxide layer of 75% Zr and 25% Ti", "family": "dipole layers between amorphous silica and largely crystalline hafnia", "design": {"dopant": "Zr", "codopant": "Ti", "share": 25}, "added_cations_1e14_per_cm2": {"Ti": 1.81, "Zr": 5.44}, "method": "Learned potentials made this structure. NEP89 quenched the two films, and PET-MAD relaxed them, and then, with every mass set to 25 u, melted the middle of the stack at 5000 K, held it at 3200 K for 4.5 ps, cooled it to 1400 K in 9 ps and then to 100 K, and relaxed it. r²SCAN at 500 eV (PAW, Γ point, dipole correction) then relaxed it for up to 12 steps, towards 0.12 eV/Å. Atoms tagged 0 stayed where the potentials put them, and those tagged 2 moved as one body. The undoped stacks' and crystalline oxides' values were calculated beforehand in the DFT code, with the same PAW files. A threshold shift is the vacuum step of a blank, which is the same stack with a layer of HfO₂, less this stack's.", "check_against_measurements": "This method missed its check: for six elements, differences between mean shifts were 0.32 V off, where 0.25 was allowed and predicting no change gives 0.44. That supports a large change's direction, and not its size. The other quantities are unchecked. Measured with Ti alone, in other stacks: about +0.25 V for 1 nm of its oxide (Maeng et al., Applied Physics Letters 96, 082905, 2010). No measured shift was compared for Zr.", "limits": "There is no silicon channel, gate metal or fixed charge, and the layer was put at the interface by hand. The potentials have no explicit long-range electrostatics. PET-MAD's energies favour large dipoles more than r²SCAN's do, so it probably exaggerates differences between layers. The slab's free faces can set its gap. The melt's height is fixed by an assumed volume for each oxide, which the added thickness mostly repeats.", "note": "This is one small glass. Its step scatters from glass to glass by 0.6 to 1.2 V, depending on the layer, so only the mean of many is a prediction. A state's shares are as the DFT code divides it among the atoms, and another division would give other shares.", "zero_of_the_shifts": "The blank only adds HfO₂ to HfO₂, which should shift nothing, yet its vacuum step lies 0.26 ± 0.05 V from that of the stack with no layer, for an unknown cause. So the zero of these shifts is unsure by about that much, and those from the blank were mostly more negative than the measured ones. This layer's mean shift is negative from the blank and positive from the stack with no layer, so the calculation doesn't show which way it moves a threshold.", "threshold_shift_of_all_cells_V": {"mean": -0.047, "standard_error": 0.061, "cells": 127, "mean_from_the_stack_with_no_layer": 0.218}, "r2SCAN": {"vacuum_step_hafnia_less_silica_eV": -1.21, "slab_gap_eV": 4.023, "highest_filled_state_shares": {"Si": 0.0, "O": 0.96, "Hf": 0.04, "Zr": 0.0, "Ti": 0.0}, "lowest_empty_state_shares": {"Si": 0.01, "O": 0.26, "Hf": 0.07, "Zr": 0.22, "Ti": 0.44}, "threshold_shift_V": -0.318, "largest_force_left_eV_per_angstrom": 0.117, "dopants": {"Ti": {"effective_coordination_number": 3.92, "oxygen_bond_angstrom": 1.805, "share_of_its_oxygens_on_Si": 0.62, "share_of_its_oxygens_on_Hf": 0.25}, "Zr": {"effective_coordination_number": 5.52, "oxygen_bond_angstrom": 2.104, "share_of_its_oxygens_on_Si": 0.27, "share_of_its_oxygens_on_Hf": 0.77}}, "Si_O_Si_bridges": 41, "oxygens_on_one_Si": 14, "O_O_bonds": 0}, "structure_from_the_learned_potentials": {"cell_angstrom": [10.5, 10.5, 29.0], "elements": "Si O O O O O O O O O Si O Si O O Si Si Si O O O O Si O O O O O Si O O Si O O O Si Si O O O O O O O O Si O Si O O Si Si Si O Si Si Si Si O O Si O O Si O O O Si O O Si O O O Hf Hf Hf O O Hf Hf O O O O Hf O O O Hf O O Hf O O O Hf O O Hf Hf Hf O Hf O O O O Hf O Hf O O O Hf Hf O O O O Hf O Hf O Hf O O O O Hf O O O O O O O Hf O O O O Hf Hf O O Zr Ti Zr O O Zr O O O O O Zr O O O O O Zr Ti O Zr O", "tags": "101111111000101100001001001001001111110001001000101111111000110011000111211211111111222211121212121221211221222221112122212122121222112111211222111111111111111111111111", "positions_angstrom": [[6.835, 4.298, 12.316], [1.604, 3.578, 8.492], [8.961, 1.61, 9.569], [0.885, 5.439, 15.144], [3.606, 4.647, 12.823], [7.985, 9.645, 9.62], [6.831, 0.277, 11.758], [4.073, 5.993, 10.61], [5.335, 9.227, 10.383], [5.848, 6.997, 8.855], [1.526, 3.075, 6.959], [8.261, 9.441, 5.228], [10.22, 1.333, 10.573], [1.726, 1.472, 6.894], [9.796, 6.901, 11.699], [9.717, 10.18, 15.593], [8.939, 3.014, 5.874], [4.393, 4.19, 6.901], [9.164, 0.213, 7.351], [5.529, 4.785, 5.843], [5.603, 4.003, 11.295], [5.599, 0.946, 6.057], [9.341, 0.075, 5.734], [6.465, 9.157, 16.807], [7.541, 5.536, 7.412], [2.897, 3.779, 6.296], [2.782, 9.728, 14.904], [0.413, 10.182, 5.472], [8.28, 0.438, 8.672], [0.238, 0.617, 14.766], [4.138, 5.215, 8.134], [7.196, 8.347, 5.86], [8.938, 4.501, 14.605], [7.43, 8.205, 11.64], [0.396, 0.059, 9.87], [10.476, 4.105, 14.933], [1.362, 9.4, 9.354], [3.81, 4.083, 18.439], [1.435, 9.415, 7.712], [3.192, 10.084, 5.823], [8.231, 4.339, 5.171], [7.888, 3.141, 12.007], [5.116, 2.912, 7.597], [6.744, 0.899, 8.386], [8.332, 6.695, 9.626], [7.1, 5.345, 5.853], [7.702, 2.66, 6.898], [7.386, 6.855, 8.356], [2.79, 9.833, 10.043], [7.171, 6.848, 5.172], [1.517, 3.808, 10.064], [4.376, 6.45, 9.1], [4.089, 4.519, 11.284], [6.29, 4.312, 13.88], [4.113, 9.237, 9.34], [8.262, 6.886, 11.241], [6.888, 9.482, 10.821], [1.708, 10.411, 6.455], [7.702, 8.119, 7.39], [9.097, 1.572, 5.082], [1.266, 1.622, 13.954], [1.005, 5.31, 10.39], [4.488, 10.1, 8.052], [6.295, 1.896, 7.195], [0.863, 7.94, 9.838], [8.325, 9.467, 15.06], [5.653, 8.899, 5.878], [4.717, 10.113, 6.443], [10.487, 3.394, 6.385], [3.04, 3.551, 10.565], [0.752, 6.807, 10.996], [3.543, 7.791, 8.821], [4.677, 5.99, 23.917], [1.004, 6.059, 20.268], [5.201, 9.919, 18.544], [6.116, 9.494, 22.391], [2.408, 5.707, 16.684], [4.401, 7.385, 13.764], [1.503, 7.466, 17.984], [5.343, 2.675, 18.181], [2.319, 7.868, 19.864], [0.583, 3.09, 13.781], [8.851, 5.913, 16.924], [6.361, 5.96, 20.344], [2.236, 5.992, 23.866], [0.866, 2.493, 22.385], [9.928, 9.492, 23.917], [5.001, 0.743, 22.099], [3.531, 6.192, 19.83], [7.327, 4.673, 15.712], [9.06, 8.09, 18.459], [10.25, 7.743, 22.103], [3.661, 0.315, 13.529], [5.002, 7.741, 22.104], [4.887, 1.813, 13.212], [10.252, 4.243, 22.101], [1.928, 9.179, 16.581], [2.236, 2.493, 23.859], [1.594, 0.185, 17.845], [8.782, 4.241, 23.494], [6.119, 2.492, 22.396], [7.714, 4.149, 19.834], [9.928, 5.992, 23.917], [7.614, 7.66, 19.833], [7.921, 2.937, 16.601], [5.002, 4.241, 22.103], [2.277, 0.74, 21.904], [10.449, 8.832, 16.101], [0.867, 5.993, 22.391], [2.236, 9.496, 23.864], [3.529, 4.24, 23.492], [7.487, 2.495, 23.873], [7.53, 4.238, 21.91], [3.291, 4.777, 15.234], [5.143, 5.856, 18.66], [2.237, 4.397, 19.757], [7.529, 0.748, 21.91], [6.546, 4.474, 18.098], [7.528, 7.742, 21.909], [4.677, 9.491, 23.915], [3.53, 0.74, 23.489], [6.22, 2.782, 20.066], [6.116, 5.991, 22.393], [9.162, 3.084, 19.033], [3.531, 7.741, 23.493], [7.486, 9.496, 23.864], [6.4, 9.305, 20.078], [2.279, 4.244, 21.905], [1.075, 9.455, 20.292], [8.781, 7.742, 23.493], [9.93, 2.491, 23.914], [10.25, 0.742, 22.099], [4.311, 6.454, 16.99], [9.075, 0.554, 16.829], [4.677, 2.49, 23.918], [4.082, 1.203, 18.909], [1.553, 2.512, 20.094], [2.249, 0.594, 19.658], [7.487, 5.993, 23.866], [6.216, 0.961, 17.595], [8.849, 5.897, 19.865], [2.279, 7.742, 21.909], [0.866, 9.492, 22.389], [8.782, 0.742, 23.494], [3.613, 9.374, 19.794], [6.563, 7.252, 18.214], [6.832, 0.426, 15.682], [9.369, 2.354, 17.348], [8.036, 7.837, 16.579], [0.573, 2.684, 10.704], [1.895, 0.837, 12.683], [2.756, 6.343, 13.732], [2.753, 1.887, 14.719], [5.432, 3.123, 16.109], [1.173, 4.824, 18.069], [7.481, 5.712, 11.984], [1.788, 7.065, 12.195], [10.185, 6.292, 18.45], [2.52, 7.362, 15.542], [0.07, 3.178, 16.294], [3.928, 9.054, 17.223], [9.657, 0.927, 12.036], [7.808, 1.467, 14.293], [4.844, 8.078, 15.573], [7.993, 1.433, 12.54], [6.688, 6.719, 15.553], [4.396, 3.304, 14.41], [5.36, 10.012, 14.664]]}, "structure_after_r2SCAN": {"cell_angstrom": [10.5, 10.5, 29.0], "elements": "Si O O O O O O O O O Si O Si O O Si Si Si O O O O Si O O O O O Si O O Si O O O Si Si O O O O O O O O Si O Si O O Si Si Si O Si Si Si Si O O Si O O Si O O O Si O O Si O O O Hf Hf Hf O O Hf Hf O O O O Hf O O O Hf O O Hf O O O Hf O O Hf Hf Hf O Hf O O O O Hf O Hf O O O Hf Hf O O O O Hf O Hf O Hf O O O O Hf O O O O O O O Hf O O O O Hf Hf O O Zr Ti Zr O O Zr O O O O O Zr O O O O O Zr Ti O Zr O", "tags": "101111111000101100001001001001001111110001001000101111111000110011000111211211111111222211121212121221211221222221112122212122121222112111211222111111111111111111111111", "positions_angstrom": [[6.856, 4.316, 12.477], [1.604, 3.578, 8.492], [8.966, 1.616, 9.564], [1.026, 5.441, 15.25], [3.599, 4.687, 12.953], [7.993, 9.662, 9.642], [6.858, 0.272, 11.831], [4.16, 5.945, 10.655], [5.361, 9.252, 10.396], [5.848, 6.997, 8.855], [1.526, 3.075, 6.959], [8.261, 9.441, 5.228], [10.214, 1.339, 10.58], [1.726, 1.472, 6.894], [9.809, 6.866, 11.711], [9.794, 10.225, 15.795], [8.939, 3.014, 5.874], [4.393, 4.19, 6.901], [9.164, 0.213, 7.351], [5.529, 4.785, 5.843], [5.59, 3.943, 11.52], [5.599, 0.946, 6.057], [9.341, 0.075, 5.734], [6.554, 9.21, 17.048], [7.541, 5.536, 7.412], [2.897, 3.779, 6.296], [2.843, 9.848, 15.199], [0.413, 10.182, 5.472], [8.28, 0.438, 8.672], [0.29, 0.656, 14.93], [4.138, 5.215, 8.134], [7.196, 8.347, 5.86], [9.033, 4.604, 14.774], [7.46, 8.21, 11.652], [0.396, 0.06, 9.886], [10.56, 4.145, 15.067], [1.375, 9.407, 9.366], [3.939, 4.087, 18.777], [1.435, 9.415, 7.712], [3.192, 10.084, 5.823], [8.231, 4.339, 5.171], [7.918, 3.151, 12.212], [5.116, 2.912, 7.597], [6.744, 0.899, 8.386], [8.314, 6.68, 9.644], [7.1, 5.345, 5.853], [7.702, 2.66, 6.898], [7.386, 6.855, 8.356], [2.803, 9.871, 10.022], [7.171, 6.848, 5.172], [1.54, 3.809, 10.076], [4.393, 6.425, 9.135], [4.091, 4.513, 11.414], [6.365, 4.39, 14.068], [4.132, 9.248, 9.36], [8.268, 6.87, 11.262], [6.908, 9.499, 10.856], [1.708, 10.411, 6.455], [7.702, 8.119, 7.39], [9.097, 1.572, 5.082], [1.324, 1.657, 14.12], [1.05, 5.321, 10.402], [4.488, 10.1, 8.052], [6.295, 1.896, 7.195], [0.911, 7.954, 9.914], [8.399, 9.478, 15.309], [5.653, 8.899, 5.878], [4.717, 10.113, 6.443], [10.487, 3.394, 6.385], [3.045, 3.564, 10.648], [0.791, 6.799, 11.055], [3.557, 7.778, 8.909], [4.785, 6.026, 24.191], [1.088, 6.094, 20.524], [5.319, 9.936, 18.786], [6.223, 9.53, 22.664], [2.478, 5.793, 16.869], [4.41, 7.471, 13.974], [1.593, 7.518, 18.239], [5.454, 2.688, 18.441], [2.406, 7.893, 20.133], [0.602, 3.103, 13.911], [8.948, 5.961, 17.148], [6.45, 5.988, 20.601], [2.343, 6.028, 24.14], [0.973, 2.529, 22.659], [10.035, 9.528, 24.191], [5.109, 0.779, 22.373], [3.626, 6.222, 20.103], [7.447, 4.776, 15.9], [9.144, 8.113, 18.721], [10.358, 7.779, 22.376], [3.746, 0.384, 13.81], [5.11, 7.777, 22.378], [5.036, 1.837, 13.54], [10.359, 4.279, 22.375], [2.016, 9.241, 16.861], [2.343, 2.529, 24.132], [1.698, 0.255, 18.118], [8.889, 4.277, 23.768], [6.226, 2.528, 22.669], [7.794, 4.199, 20.092], [10.035, 6.028, 24.191], [7.694, 7.691, 20.099], [7.987, 2.993, 16.734], [5.109, 4.277, 22.377], [2.384, 0.776, 22.177], [10.534, 8.914, 16.378], [0.974, 6.029, 22.665], [2.343, 9.532, 24.138], [3.637, 4.276, 23.765], [7.594, 2.531, 24.147], [7.637, 4.274, 22.184], [3.463, 4.935, 15.418], [5.219, 5.879, 18.912], [2.33, 4.431, 20.003], [7.636, 0.784, 22.184], [6.646, 4.501, 18.352], [7.636, 7.778, 22.183], [4.784, 9.527, 24.188], [3.637, 0.776, 23.763], [6.34, 2.807, 20.329], [6.223, 6.027, 22.667], [9.234, 3.201, 19.184], [3.638, 7.777, 23.766], [7.594, 9.532, 24.138], [6.502, 9.342, 20.341], [2.387, 4.28, 22.178], [1.191, 9.493, 20.564], [8.888, 7.778, 23.767], [10.037, 2.527, 24.188], [10.358, 0.778, 22.373], [4.364, 6.497, 17.261], [9.145, 0.636, 17.004], [4.784, 2.526, 24.191], [4.211, 1.21, 19.176], [1.66, 2.546, 20.364], [2.367, 0.627, 19.923], [7.594, 6.029, 24.14], [6.341, 0.994, 17.84], [8.942, 5.935, 20.124], [2.386, 7.778, 22.182], [0.974, 9.528, 22.663], [8.889, 0.778, 23.767], [3.72, 9.375, 20.018], [6.639, 7.296, 18.477], [6.913, 0.473, 15.895], [9.437, 2.437, 17.516], [8.116, 7.901, 16.859], [0.582, 2.686, 10.709], [1.993, 0.853, 12.883], [2.785, 6.394, 13.892], [2.794, 1.992, 14.894], [5.448, 3.125, 16.354], [1.293, 4.881, 18.291], [7.472, 5.716, 12.034], [1.805, 7.016, 12.293], [10.273, 6.312, 18.709], [2.553, 7.441, 15.746], [0.14, 3.25, 16.45], [4.029, 9.093, 17.448], [9.666, 0.944, 12.055], [7.886, 1.403, 14.429], [4.921, 8.108, 15.801], [8.019, 1.415, 12.662], [6.755, 6.781, 15.804], [4.48, 3.389, 14.634], [5.431, 10.02, 14.911]]}, "run_times": ["melt and quench of 2 cells with the learned potential PET-MAD, 64 runs (168 atoms): 2,771 to 4,837 s each on 4 vCPUs (AMD EPYC, Intel Xeon).", "r²SCAN relaxation, 128 runs (168 atoms): 106 to 725 s each on 16 vCPUs (AMD EPYC, Intel Xeon).", "HSE06 single point, 4 runs (168 atoms): 511 to 561 s each on 16 vCPUs (AMD EPYC)."]}